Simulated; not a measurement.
{"formula": "V12Co", "space_group": "R-3m", "property": "electric field gradients and quadrupole couplings", "method": {"name": "r²SCAN", "program": "dft", "known_error": "In our tests on 74 crystals, none a known magnet or with a U, 83 quadrupole couplings lay typically 10% from the measured ones, but small ones can be far off, and in four salts with nearly degenerate d orbitals Fe's Mössbauer splittings were mostly 1.6 to 3 times too large."}, "notes": ["The gradients are for atoms at rest. Vzz is the tensor's principal value of largest size. A coupling is the size of eQVzz/h, for the isotope's tabulated quadrupole moment Q (Stone, IAEA, INDC(NDS)-0833, 2021). A site's number counts its element's sites in the structure's order.", "The gradients are those of the magnetic state, whose order, uneven filling of the orbitals or slight distortion can give a site a gradient or an asymmetry that the structure's symmetry forbids. Where it makes a site's atoms differ, the largest is given. An NQR line leaves out the hyperfine field of that order, which would split it.", "The remaining notes are on the crystal's structure and ground state.", "r²SCAN puts the magnetic metals Cr, Fe and Co too low in energy beside many of their compounds, so one that has been made can seem unstable, most of all where that element is among its competing phases.", "r²SCAN can give a metal moments that are too large, or that the real one lacks, and can choose the wrong order."], "caution": "Some of these results are doubtful; see the notes after them.", "structure": {"cell": {"a": 4.809, "c": 26.233}, "sites": [["V", "6c", 0, 0, 0.1673], ["V", "6c", 0, 0, 0.3505], ["V", "6c", 0, 0, 0.4564], ["V", "18h", 0.165, 0.835, 0.7417], ["Co", "3a", 0, 0, 0]], "relaxed_in": "r²SCAN", "starting_structure": "a calculated one from the Open Quantum Materials Database"}, "values": {"sites": {"V1": {"Vzz_1e21_V_per_m2": -3.99, "asymmetry": 0.0, "Vzz_axis": "along c", "isotope": "51V", "quadrupole_coupling_size_MHz": 5.02, "highest_NQR_line_MHz": 1.08}, "V2": {"Vzz_1e21_V_per_m2": -2.06, "asymmetry": 0.0, "Vzz_axis": "along c (towards a neighbouring V)", "isotope": "51V", "quadrupole_coupling_size_MHz": 2.59, "highest_NQR_line_MHz": 0.555}, "V3": {"Vzz_1e21_V_per_m2": 3.69, "asymmetry": 0.0, "Vzz_axis": "along c (towards a neighbouring V)", "isotope": "51V", "quadrupole_coupling_size_MHz": 4.65, "highest_NQR_line_MHz": 0.996}, "V4": {"Vzz_1e21_V_per_m2": 2.99, "asymmetry": 0.59, "Vzz_axis": "at right angles to c", "isotope": "51V", "quadrupole_coupling_size_MHz": 3.76, "highest_NQR_line_MHz": 0.776}, "Co": {"Vzz_1e21_V_per_m2": -2.85, "asymmetry": 0.0, "isotope": "59Co", "quadrupole_coupling_size_MHz": 29.0, "highest_NQR_line_MHz": 6.21}}}, "ground_state": {"method": "r²SCAN", "program": "dft", "energy_above_hull_meV_per_atom": 101, "magnetic_order": "ferrimagnetic"}, "notes_on_the_results": {"notes": ["By Löwdin's projections, V1's d orbitals hold 3.88 electrons, and dxy + dx²−y² − (dxz + dyz)/2 − dz² is −0.13, with z along the axis of Vzz; V3's d orbitals hold 3.96 electrons, and dxy + dx²−y² − (dxz + dyz)/2 − dz² is −0.11, with z along the axis of Vzz; V4's d orbitals hold 4.10 electrons, and dxy + dx²−y² − (dxz + dyz)/2 − dz² is −0.21, with z along the axis of Vzz. These counts move charge from anions to cations, so they compare only between sites with like neighbours, and to about 0.03 electron. A positive imbalance makes Vzz more positive, but uneven p orbitals, which aren't counted, often outweigh it.", "At Co, a coarser mesh of k-points may change the gradient by up to a quarter, or by 0.04 × 10²¹ V/m² where it is small."]}, "run_times": {"this_property": ["r²SCAN single point with electric field gradients, 2 runs (13 atoms, spin-polarised): 40 s (500 k-points) and 95 s (1,323 k-points) on 16 vCPUs (Intel Xeon).", "r²SCAN single point (13 atoms, 500 k-points, spin-polarised): 22 s on 16 vCPUs (AMD EPYC).", "Together these used 42 vCPU-minutes."]}}